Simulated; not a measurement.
{"material": "Fd-3m La₂Zr₂O₇(110) on Fm-3m NiSi₂(110)", "what": "A dielectric film's permittivity, and the inverse capacitance of its ideal interface, calculated in r²SCAN+rVV10", "check_against_measurements": "The interface capacitance from this method failed its check against measurements, so it is only an ideal, abrupt interface's and shouldn't be taken for a real device's. On six measured capacitors it did worse than guessing, being about 60 m²/F too low for two of amorphous Al₂O₃, for which sapphire stood in, and from 7 too low to 9 too high for the others. The permittivities were far better than guessing, but also missed the bars that were set beforehand: the static one through a few crystals with soft modes, and the electronic one narrowly.", "cell": {"method": "Both lattices are from r²SCAN+rVV10 in VASP, and the electrode is strained to fit the film. This is the pair's smallest fit, whose faces needn't be those that would grow. The learned potential PET-MAD, with D3's dispersion, relaxed 32 placings and chose the endings and how the two lie. r²SCAN+rVV10 in our DFT code then relaxed the stack to 0.01 eV/Å, within any symmetry that it nearly had, and with the electrode's last 3 Å held where that potential left it. The DFT runs have no spin. It wasn't searched for unstable modes, and nothing tests whether the two would react.", "film": {"bulk_lattice_lengths_A": [10.784, 10.784, 10.784], "atoms": 132, "thickness_between_outer_atoms_A": 23.5, "plane_at_the_interface_before_relaxing": "1 La and 1 Zr and 2 O"}, "electrode": {"bulk_lattice_lengths_A": [5.375, 5.375, 5.375], "atoms": 60, "thickness_between_outer_atoms_A": 7.8, "plane_at_the_interface_before_relaxing": "4 Ni and 8 Si", "strain_in_the_plane": "+0.3% and +0.3%"}, "shortest_distance_across": "1.68 Å, from the electrode's Si to the film's O"}, "definitions": "The permittivity is along the film's normal. For a film of thickness t, 1/C per area is t/(ε ε₀) plus this one interface's inverse capacitance, and a capacitor's other interface adds its own. t counts from where the film would begin if all its atoms had the density of its middle, and each Å by which that plane is moved into the film adds 11.29/ε m²/F. A negative value only means that the film acts thinner than t. The added oxide thickness is the same quantity in Å of SiO₂. The electrode's imperfect screening is included. A small part of that, the Fermi level's rise within its bands, was worked out from its levels outside the program. Here t counts from 2.03 Å above the electrode's highest atom. Our DFT code's own output counts t from the input's dielectric_boundary, midway between the two sides, and lacks that small part, so it prints another value.", "with_relaxed_ions": {"method": "r²SCAN+rVV10, on 4×3 k-points with 0.15 eV of Gaussian smearing. A charged sheet over the film draws in 3×10¹² electrons per cm², and the values come from a straight line through the potential's change in the film. The ions relax in its field, at 0 K, with the film free along its normal and in shear but clamped in its plane. Constant forces cancel those that the first relaxation left.", "program": "Our DFT code (PAW, 500 eV)", "known_error": "The permittivity was a median of 4% from measurements at room temperature, on 39 crystals, but four of the five measured above 30 came out 18 to 110% too high. The inverse capacitance failed its check, and in trials on about 40 stacks a thicker film, a tighter relaxation or an electrode's finer k-mesh moved it by up to 0.8 m²/F, but for one that then fell into another structure.", "errors_from_the_lines_bend_and_any_leak_alone": {"permittivity": 0.3, "inverse_capacitance_m2_per_F": 0.05}, "static_permittivity": 28.0, "inverse_interface_capacitance_m2_per_F": 1.9, "added_oxide_thickness_A": 0.6}, "with_frozen_ions": {"method": "r²SCAN+rVV10, on 4×3 k-points with 0.15 eV of Gaussian smearing. A charged sheet over the film draws in 3×10¹² electrons per cm², and the values come from a straight line through the potential's change in the film. The ions are frozen.", "program": "Our DFT code (PAW, 500 eV)", "known_error": "The permittivity was 5% too high on average, against 36 measured crystals. This inverse capacitance wasn't compared with measurements. A k-mesh twice as fine moved it by up to 0.3 m²/F on ten electrodes. VASP repeated it within 0.5 on five of the six stacks that had a value in both codes.", "errors_from_the_lines_bend_and_any_leak_alone": {"permittivity": 0.01, "inverse_capacitance_m2_per_F": 0.07}, "electronic_permittivity": 4.49, "inverse_interface_capacitance_m2_per_F": 4.8, "added_oxide_thickness_A": 1.6}, "bulk_crystal": {"method": "The dielectric response of the film's bulk crystal in r²SCAN+rVV10, along the film's normal, at 0 K and in a fixed cell", "program": "our DFT code", "known_error": "Against measurements, the electronic value was 5% too high on average (41 crystals). The static one was a median of 5% off (43), but up to 60% too high where a mode is soft, and over three times too high in rutile.", "pressure_at_this_lattice_GPa": 0.1, "static_permittivity": 28.1, "electronic_permittivity": 4.48}, "structure": {"about": "As relaxed above. The first 132 atoms are the film's.", "cell_in_the_plane_A": [[7.625, 0.0], [0.0, 10.784]], "symbols": "O O La Zr O O La La Zr Zr O O O O O O O O O O La La Zr Zr O O O O La La Zr Zr O O O O O O O O O O La La Zr Zr O O O O La La Zr Zr O O O O O O O O O O La La Zr Zr O O O O La La Zr Zr O O O O O O O O O O La La Zr Zr O O O O La La Zr Zr O O O O O O O O O O La La Zr Zr O O O O La La Zr Zr O O O O O O O O La Zr O O Ni Si Si Ni Si Si Ni Si Si Ni Si Si Ni Si Si Ni Si Si Ni Si Si Ni Si Si Ni Si Si Ni Si Si Ni Si Si Ni Si Si Ni Si Si Ni Si Si Ni Si Si Ni Si Si Ni Si Si Ni Si Si Ni Si Si Ni Si Si", "positions_A": "2.10 2.76 38.79; 5.53 2.76 38.79; 7.62 4.21 38.58; 3.81 3.86 38.48; 5.30 5.40 38.27; 2.32 5.40 38.27; 5.73 1.39 36.78; 1.89 1.39 36.78; 5.63 6.58 36.65; 2.00 6.58 36.65; 7.62 2.95 36.74; 3.81 0.16 36.73; 3.81 7.52 36.73; 0.00 6.12 37.00; 3.81 3.20 36.65; 0.00 10.64 36.75; 5.44 5.35 35.12; 6.07 8.11 35.30; 1.56 8.11 35.30; 2.19 5.35 35.12; 3.81 9.41 35.06; 7.62 3.91 34.67; 3.81 3.98 34.69; 7.62 9.52 35.03; 2.23 2.69 34.46; 1.59 10.76 34.47; 6.04 10.76 34.47; 5.39 2.69 34.46; 1.88 6.83 32.92; 5.74 6.83 32.92; 1.91 1.29 32.90; 5.72 1.29 32.90; 3.81 8.13 33.00; 0.00 5.43 32.90; 0.00 2.22 32.91; 3.81 0.50 32.86; 0.00 8.58 32.98; 3.81 4.96 32.91; 1.58 -0.01 31.32; 2.23 2.70 31.34; 5.39 2.70 31.34; 6.04 -0.01 31.32; 0.00 4.09 30.98; 3.81 9.46 31.07; 0.00 9.42 31.06; 3.81 4.03 30.99; 6.05 8.08 30.72; 5.39 5.40 30.68; 2.23 5.40 30.68; 1.58 8.08 30.72; 5.72 1.35 29.11; 1.90 1.35 29.11; 5.71 6.74 29.11; 1.91 6.74 29.11; 0.00 2.70 29.10; 3.81 0.00 29.13; 3.81 7.64 29.12; 0.00 5.87 29.11; 3.81 3.17 29.10; 0.00 10.30 29.12; 5.39 5.40 27.53; 6.04 8.10 27.54; 1.58 8.10 27.54; 2.24 5.40 27.53; 3.81 9.43 27.23; 0.00 4.04 27.19; 3.81 4.06 27.18; 0.00 9.44 27.21; 2.23 2.71 26.87; 1.58 0.01 26.88; 6.05 0.01 26.88; 5.39 2.71 26.87; 1.91 6.75 25.30; 5.72 6.75 25.30; 1.90 1.35 25.30; 5.72 1.35 25.30; 3.81 8.10 25.31; 0.00 5.40 25.29; 0.00 2.24 25.30; 3.81 0.47 25.29; 0.00 8.56 25.30; 3.81 4.94 25.29; 1.57 0.02 23.72; 2.24 2.70 23.72; 5.39 2.70 23.72; 6.06 0.02 23.72; 0.00 4.06 23.37; 3.81 9.47 23.43; 0.00 9.44 23.38; 3.81 4.04 23.36; 6.03 8.10 23.07; 5.40 5.40 23.07; 2.23 5.40 23.07; 1.59 8.10 23.07; 5.70 1.40 21.51; 1.93 1.40 21.51; 5.73 6.71 21.50; 1.89 6.71 21.50; 0.00 2.71 21.47; 3.81 0.00 21.50; 3.81 7.62 21.47; 0.00 5.88 21.51; 3.81 3.19 21.47; 0.00 10.26 21.45; 5.39 5.40 19.93; 6.06 8.08 19.90; 1.56 8.08 19.90; 2.23 5.40 19.93; 3.81 9.27 19.71; 0.00 4.06 19.46; 3.81 4.14 19.45; 7.62 9.37 19.56; 2.21 2.74 19.25; 1.65 0.01 19.33; 5.97 0.01 19.33; 5.41 2.74 19.25; 1.93 6.69 17.60; 5.70 6.69 17.60; 1.83 1.30 17.83; 5.79 1.30 17.83; 3.81 8.25 17.63; 0.00 5.52 17.74; 0.00 2.17 17.68; 3.81 1.00 17.36; 0.00 8.49 17.61; 3.81 5.17 17.70; 1.54 10.55 16.53; 6.09 10.55 16.53; 3.81 9.80 15.88; 0.00 9.46 15.79; 6.02 7.96 15.30; 1.60 7.96 15.30; 7.62 0.89 6.12; 1.91 10.25 6.00; 1.91 7.71 6.00; 1.91 8.98 8.04; 7.62 7.64 7.90; 7.62 10.32 7.90; 7.62 0.85 9.82; 1.90 10.29 9.89; 1.91 7.65 9.90; 1.90 8.94 11.84; 0.00 7.60 11.89; 7.62 10.32 11.75; 7.62 1.06 13.46; 1.87 10.57 13.53; 1.89 7.37 13.75; 7.62 6.28 6.12; 1.91 4.86 6.00; 1.91 2.31 6.00; 1.91 3.59 8.04; 7.62 2.25 7.90; 7.62 4.92 7.90; 7.62 6.33 9.84; 1.91 4.99 9.82; 1.91 2.18 9.82; 1.91 3.59 11.62; 7.62 2.30 11.66; 7.62 4.86 11.64; 0.00 6.02 13.49; 1.93 4.80 13.68; 1.92 2.33 13.66; 3.81 0.89 6.12; 5.72 10.25 6.00; 5.72 7.71 6.00; 5.72 8.98 8.04; 3.81 7.64 7.90; 3.81 10.32 7.90; 3.81 0.84 9.82; 5.72 10.29 9.89; 5.72 7.65 9.90; 5.73 8.94 11.84; 3.81 7.62 11.84; 3.81 10.31 11.77; 3.81 1.03 13.46; 5.76 10.57 13.53; 5.73 7.37 13.75; 3.81 6.28 6.12; 5.72 4.86 6.00; 5.72 2.31 6.00; 5.72 3.59 8.04; 3.81 2.25 7.90; 3.81 4.92 7.90; 3.81 6.33 9.82; 5.71 4.99 9.82; 5.71 2.18 9.82; 5.71 3.59 11.62; 3.81 2.30 11.66; 3.81 4.91 11.69; 3.81 6.14 13.54; 5.70 4.80 13.68; 5.70 2.33 13.66"}, "run_times": ["structure search with the learned potential PET-MAD and D3 (192 atoms): 505 s on 16 vCPUs (AMD EPYC).", "r²SCAN+rVV10 relaxation of the stack in our DFT code, with no result: 959 s on 16 vCPUs (AMD EPYC).", "r²SCAN+rVV10 relaxation of the stack in our DFT code (192 atoms): 934 s on 32 vCPUs (AMD EPYC).", "r²SCAN+rVV10 gating of the stack with frozen ions in our DFT code (192 atoms): 980 s on 32 vCPUs (AMD EPYC).", "r²SCAN+rVV10 gating of the stack with relaxed ions in our DFT code (192 atoms): 4,383 s on 60 vCPUs (Intel Xeon).", "r²SCAN+rVV10 dielectric response of the bulk crystal in our DFT code (22 atoms): 235 s on 16 vCPUs (AMD EPYC)."]}